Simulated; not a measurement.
{"formula": "CdCr2Se4", "space_group": "Fd-3m", "property": "the elastic constants, and the bulk, shear and Young's moduli, in HSE06+D3", "method": {"name": "small strains in HSE06, starting from the crystal as relaxed in HSE06+D3", "program": "dft", "run_in": "HSE06+D3", "as_run": ["The DFT code strained the relaxed crystal in HSE06+D3. Its stresses aren't corrected for its coarse k-mesh, since r²SCAN may not hold this insulator's state."], "in_general": "The crystal is relaxed in HSE06, with D3 dispersion if its ground state is in HSE06+D3 or has layers, chains or molecules, and strained slightly along each independent direction, in its magnetic order. Each cell's atoms are relaxed on a coarse k-mesh, and r²SCAN's change of stress on a fine one corrects for that, except in magnetic, correlated or nearly gapless insulators. The moduli are Hill's means at 0 K. The DFT code relaxes the crystal and each strained cell's atoms, and gives the stresses. Our own scripts combine them and fit the constants."}, "notes": ["The DFT code strained the relaxed crystal in HSE06+D3. Its stresses aren't corrected for its coarse k-mesh, since r²SCAN may not hold this insulator's state."], "caution": "Some of these results are doubtful; see the notes after them.", "values": {"bulk_modulus_in_HSE06+D3_in_GPa": 83, "shear_modulus_in_HSE06+D3_in_GPa": 28, "Young's_modulus_in_HSE06+D3_in_GPa": 76}, "structure": {"origin_choice": 2, "cell": {"a": 10.636}, "sites": [["Cd", "8a", 0.125, 0.125, 0.125], ["Cr", "16d", 0.5, 0.5, 0.5], ["Se", "32e", 0.2643, 0.2643, 0.2643]], "relaxed_in": "HSE06+D3", "starting_structure": "a measured one from the Crystallography Open Database"}, "notes_on_the_results": {"notes": ["Elastic constants in GPa (atoms relaxed under strains of about 1%): C₁₁ = 106, C₁₂ = 71.1, C₄₄ = 39.6.", "A polycrystal, by Hill's mean: bulk modulus 82.6 GPa, shear modulus 28.4 GPa, Young's modulus 76.3 GPa, Poisson's ratio 0.35."], "on_the_method": {"caveats": ["D3's coefficients change steeply with this crystal's size, which may have given it a false cell, energy, modulus or magnetic order."]}}, "run_times": {"this_calculation": ["HSE06+D3 relaxation in a fixed cell for the elastic constants, 3 runs (14 atoms, 3×3×3 k-mesh, spin-polarised): from 1.9 min (3 steps) to 16 min (5 steps) on 16 vCPUs (AMD EPYC), summing to 23 min."]}}